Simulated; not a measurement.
{"formula": "BaLaAuTe2Se", "space_group": "Cmcm", "property": "orbital make-up of the electronic states", "method": {"name": "r²SCAN+rVV10, with Löwdin's projections of the states", "program": "our DFT code", "known_error": "In our tests on 61 crystals, our DFT code and VASP agreed within 0.05 eV on a centre and 1 point on a share nine times in ten, but another choice of orbitals often changes a share by 10 to 60% of itself, and typically moves a centre by 0.1 eV, or by 0.3 for an early metal's d and 0.7 for a metal's p."}, "notes": ["Our DFT code projects the states on free atoms' orbitals, made orthogonal by Löwdin's method, and our own script averages over energy, so counts and shares are approximate.", "A shell's centre is the mean energy of the middle 80% of its filled states, over all its element's atoms, and its marks are the means around their 10% and 90% points. Its count includes its share of the bonds, so a formally empty shell has one too.", "Energies are from the valence-band top, and states are counted down to −12 eV, or −17 for Ba 5p, La 5d, Te 5s, Te 5p and Se 4p. A shell may have gaps between its marks, so its centre is a mean and needn't be a level. Weight in a distant band can pull a mark far out, and the centre too.", "The shares of the highest filled and the lowest empty state are means over any states that are degenerate with them. Those within 0.3 eV can differ, since a flatter band nearby can outweigh that state.", "The rest of the states lies in shells that aren't named, such as most elements' outer s, or in no orbital, as between the atoms. Most metals' empty p shells aren't projected on, so their neighbours' counts and shares take in part of that weight.", "The empty d shell of Ba is projected on for the shares, and not for the counts.", "The d shells of Ba and La are wide enough to take in part of the neighbours' states, so their weight in the filled states can be too high.", "The f shell of La is empty in the free atom, so its count is mixed in from other states, and its weight in the filled states depends much on the projection.", "r²SCAN puts the empty f levels of La too low, so their share of the lowest empty states can be too high.", "These states are calculated without spin–orbit coupling, which would split Au 5d, Ba 5p, Se 4p and Te 5p.", "The remaining notes are on the crystal's structure and ground state.", "Without spin–orbit coupling, a narrow gap in r²SCAN+rVV10 of a compound of Sb, Te, Hg or Tl can be too wide as well as too narrow.", "With spin–orbit coupling a gap in r²SCAN+rVV10 is usually too narrow, so it needn't be nearer the real one than the gap without."], "values": {"filled_shells": {"Ba 5p": {"electrons_per_atom": 6.0, "centre_eV": -13.31, "lower_mark_eV": -13.7, "upper_mark_eV": -12.5}, "La 5d": {"electrons_per_atom": 1.9, "centre_eV": null, "lower_mark_eV": null, "upper_mark_eV": -1.0}, "La 4f": {"electrons_per_atom": 0.2, "centre_eV": -1.32, "lower_mark_eV": -3.8, "upper_mark_eV": -0.4}, "Au 5d": {"electrons_per_atom": 9.7, "centre_eV": -3.83, "lower_mark_eV": -4.6, "upper_mark_eV": -1.5}, "Te 5s": {"electrons_per_atom": 1.8, "centre_eV": -10.57, "lower_mark_eV": -11.1, "upper_mark_eV": -8.7}, "Te 5p": {"electrons_per_atom": 4.8, "centre_eV": -2.05, "lower_mark_eV": -4.3, "upper_mark_eV": -0.7}, "Se 4p": {"electrons_per_atom": 4.9, "centre_eV": -2.86, "lower_mark_eV": -4.9, "upper_mark_eV": -0.9}}, "shares_within_0.3_eV_of_the_valence_band_top_percent": {"Te 5p": 52, "Se 4p": 20, "Au 5d": 15, "La 4f": 6, "La 5d": 3, "Ba 5d": 1, "the rest": 3}, "shares_within_0.3_eV_of_the_conduction_band_bottom_percent": {"La 5d": 44, "Ba 5d": 22, "Te 5p": 6, "La 4f": 5, "Se 4p": 4, "Au 5d": 3, "the rest": 16}, "shares_of_the_highest_filled_state_percent": {"Te 5p": 52, "Se 4p": 24, "Au 5d": 15, "La 4f": 7, "the rest": 2}, "shares_of_the_lowest_empty_state_percent": {"La 5d": 44, "Ba 5d": 26, "Te 5p": 4, "Au 5d": 4, "Se 4p": 3, "La 4f": 2, "the rest": 17}}, "structure": {"cell": {"a": 4.509, "b": 14.891, "c": 11.219}, "sites": [["Ba", "4c", 0, 0.2661, 0.25], ["La", "4a", 0, 0, 0], ["Au", "4c", 0, 0.5305, 0.25], ["Te", "8f", 0, 0.3518, 0.5605], ["Se", "4c", 0, 0.9263, 0.25]], "relaxed_in": "r²SCAN+rVV10", "starting_structure": "a calculated one from the Open Quantum Materials Database"}, "ground_state": {"method": "r²SCAN+rVV10", "program": "our DFT code", "energy_above_hull_meV_per_atom": 19, "magnetic_order": "none"}, "notes_on_the_results": {"notes": ["Part of La 5d lies far down, among the s bands, which pull its lower mark down to −9.6 eV, and can pull its centre too, which comes out at −2.99 eV, so neither is given as a value.", "The highest energy at which Ba 5p holds most of the states is −13.14 eV, and the next band begins 0.35 eV above that."]}, "run_times": {"this_property": ["Our DFT code, r²SCAN+rVV10 single point with density of states, 2 runs (12 atoms, 108 k-points, 845-point k-mesh for the density of states): 62 s each on 16 vCPUs (AMD EPYC).", "Of these, the runs added for the analysis of the shells (methods run: r²SCAN+rVV10) used 17 vCPU-minutes.", "Of these, the runs added for the analysis of the band edges (methods run: r²SCAN+rVV10) used 17 vCPU-minutes.", "A calculation may also rest on runs that weren't added for it."]}}